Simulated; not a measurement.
{"formula": "Ba8Pd3Ag", "space_group": "R-3m", "property": "Bader charges", "method": {"name": "r²SCAN+rVV10, with Bader's analysis of the density", "program": "our DFT code", "known_error": "In our tests on over 100 crystals, our DFT code's and VASP's mean charges of an element differed by 0.01 e in the median, and by about 0.3 e at most, in perchlorates, where our DFT code's match a calculation with all the electrons."}, "notes": ["A Bader charge is not an oxidation state: in a salt it's usually smaller, and in an alloy it also counts how the atoms share the space.", "Our own script averages the atoms' charges, and gives any maximum of the density on a bond between two like atoms of a non-metal or metalloid to those atoms."], "caution": "Some of these results are doubtful; see the notes after them.", "structure": {"cell": {"a": 9.299, "c": 21.782}, "sites": [["Ba", "6c", 0, 0, 0.246], ["Ba", "18h", 0.1598, 0.8402, 0.0873], ["Pd", "9d", 0.5, 0, 0.5], ["Ag", "3b", 0, 0, 0.5]], "relaxed_in": "r²SCAN+rVV10", "starting_structure": "a calculated one from the Alexandria database"}, "values": {"mean_charges_e": null}, "ground_state": {"method": "r²SCAN+rVV10", "program": "our DFT code", "energy_above_hull_meV_per_atom": 19, "magnetic_order": "ferromagnetic", "kind_of_order_is_decided_in_this_method": false}, "notes_on_the_results": {"notes": ["A run for this analysis departs from the ground state's: a moment differs by 0.77 μB. So one of the two isn't converged, or they are in different states. For that reason its figures, which follow, don't count as the crystal's values.", "Bader charges, in e, as each element's mean: Ba +0.82, Pd −1.67 and Ag −1.42.", "The density has maxima away from the nuclei, whose 0.15 electrons per formula unit belong to no atom.", "The atoms' regions have mean volumes, in Å³, of: Ba 45.0, Pd 43.8 and Ag 48.1.", "The remaining notes are on the crystal's structure and ground state.", "The magnetic order is undecided, since no order with opposed spins was tried. DFT often gives a metal weak moments that the real one lacks, so this one's may not be real."]}, "run_times": {"this_property": ["Our DFT code, r²SCAN+rVV10 single point with Bader charges (12 atoms, 243 k-points, spin-polarised): 2.6 min on 16 vCPUs (AMD EPYC)."]}}